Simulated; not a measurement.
{"formula": "DyZn", "space_group": "Pm-3m", "property": "optical response and colour of a metal", "method": {"name": "r²SCAN", "program": "our DFT code", "known_error": "In our tests on 21 metals, its reflectance near 633 nm missed the measured one by 4 percentage points in the median, but by 19 to 28 in copper, TiN and AuAl₂, and in an earlier test by 38 in VN."}, "notes": ["The spectrum is that of independent particles, without local fields or spin–orbit coupling. The free electrons' damping isn't calculated, but taken as 0.1 eV. The transitions between bands are smeared by 0.1 eV, and their lifetimes, which would smooth peaks and dips, are left out.", "A reflectance is a flat surface's at normal incidence, and the colour is that of its mirror reflection in daylight. They and ε are means over polarisations. The film is free-standing and has that mean ε, and the sunlight is AM1.5G. The sphere is far smaller than the wavelength, and a value for a range is a mean over photon energy.", "These are the figures of the magnetic order that is given, and can change much with that order. The plasma energy and colour can be far off if the moments are false. The 4f electrons of Dy are held in the core, so every transition from or to them is missing.", "The lowest plasmon is taken as the first energy at which ε₁ rises through zero with an ε₂ under 2, or under 5 if that zero is sharp. The strongest peak of energy loss can lie far higher. Over 8 eV ε₁ often grazes zero, so the plasmon can be many eV wide, and another zero could have counted. Its energy hasn't been tested against measurement.", "The remaining notes are on the crystal's structure and ground state.", "Dy is calculated as trivalent, with its 4f electrons held in the core, so their moment and levels are left out. Its PAW file is pslibrary's, regenerated with an added f projector that was set by agreement with VASP."], "caution": "The crystal's structure or ground state is in some doubt; see the notes after the results.", "values": {"unscreened_plasma_energy_of_free_electrons_eV": 4.29, "lowest_plasmon_eV": 12.96, "interband_onset_eV": null, "reflectance_percent": {"450 nm": 49, "550 nm": 51, "633 nm": 51, "650 nm": 51}, "permittivity_at_633_nm": {"ε1": 2.8, "ε2": 20}, "interband_ε2": {"0.5 eV": 18, "0.75 eV": 16, "1 eV": 15, "1.25 eV": 19, "1.5 eV": 21, "2 eV": 19, "3 eV": 14, "5 eV": 5.5}, "colour_CIELAB": {"L*": 77, "a*": 1, "b*": 2, "C*": 2}, "sunlight_absorbed_by_an_opaque_piece_percent": 47, "daylight_through_a_10_nm_film_percent": 25, "absorption_of_a_small_sphere_in_water_um2_per_um3": {"400 to 700 nm": 16, "700 to 1350 nm": 6.2}, "mean_interband_ε2_from_800_to_2500_nm": 18}, "structure": {"cell": {"a": 3.544}, "sites": [["Dy", "1a", 0, 0, 0], ["Zn", "1b", 0.5, 0.5, 0.5]], "relaxed_in": "r²SCAN", "starting_structure": "a calculated one from the Materials Project"}, "ground_state": {"method": "r²SCAN", "program": "our DFT code", "energy_above_hull_meV_per_atom": 0, "magnetic_order_without_4f_moments": "ferromagnetic", "kind_of_order_is_decided_in_this_method": false}, "notes_on_the_results": {"notes": ["The mean ε₁ first rises through zero at 0.97 eV, but with an ε₂ of 17 that is too damped to count as a plasmon. The lowest zero that is sharp, or has little loss, is the plasmon at 12.96 eV.", "Up to 8 eV, the mean ε₂ of the transitions between bands has local peaks of 22 at 1.6 eV, 16 at 3.6 eV and 6.5 at 6.9 eV. It is already over 1 at 0.3 eV, the lowest energy that is looked at, so no onset is given. A clear window, in which it stays under 1 just above the plasmon, is looked for only where the plasmon lies under 5 eV.", "The absorption of a small sphere of it in water has no strong, clear peak between 0.5 and 5 eV, but rises to 97 μm² per μm³ by 5 eV. The sphere's plasmon needs ε₁ near −3.5 and a small ε₂.", "The remaining notes are on the crystal's structure and ground state.", "DFT often gives a metal weak moments, outside its 4f shells, that the real one lacks, so this one's may not be real."]}, "run_times": {"this_property": ["Our DFT code, r²SCAN single point with independent-particle optics (2 atoms, 4,394 k-points, 19 empty bands, spin-polarised): 97 s on 4 vCPUs (AMD EPYC)."]}}